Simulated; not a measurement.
{"formula": "LiZrIrSn", "space_group": "F-43m", "property": "band gap", "method": {"name": "HSE06, without phonons or spin–orbit coupling, but for the values that name the coupling", "program": "dft", "known_error": "In our tests on nine compounds of Pd, Pt or Ir without moments, none an oxide, fluoride or chloride, HSE06 missed the measured gap by 0.3 eV on average, either way."}, "notes": ["In our tests on eight semiconductors of Ru or Ir, HSE06's gaps were 0.3 eV wider than measured on average, and r²SCAN's were the nearer in six.", "The change that spin–orbit coupling makes to the gap is from HSE06 made self-consistent with it."], "values": {"band_gap_eV": 2.18, "gap_type": "indirect", "valence_top_at": "L", "conduction_bottom_at": "X", "least_direct_gap_eV": 2.63, "least_direct_gap_at": "W", "band_gap_with_spin_orbit_eV": 2.14, "least_direct_gap_with_spin_orbit_eV": 2.55}, "structure": {"cell": {"a": 6.458}, "sites": [["Li", "4a", 0, 0, 0], ["Zr", "4c", 0.25, 0.25, 0.25], ["Ir", "4b", 0.5, 0.5, 0.5], ["Sn", "4d", 0.75, 0.75, 0.75]], "relaxed_in": "r²SCAN", "starting_structure": "a calculated one from the Open Quantum Materials Database"}, "ground_state": {"method": "r²SCAN", "program": "dft", "energy_above_hull_meV_per_atom": 0, "band_gap_eV": 1.78, "band_gap_with_spin_orbit_eV": 1.74, "magnetic_order": "none"}, "run_times": {"this_property": ["HSE06 single point with band energies (4 atoms, 5×5×5 k-mesh, bands at 5 k-points): 9 s on 16 vCPUs (Intel Xeon).", "HSE06 single point (4 atoms, 4×4×4 k-mesh): 4 s on 16 vCPUs (Intel Xeon).", "HSE06+SOC single point (4 atoms, 4×4×4 k-mesh): 19 s on 16 vCPUs (Intel Xeon).", "Together these used 8.5 vCPU-minutes."]}}